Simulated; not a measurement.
{"formula": "Mg4PdZn", "space_group": "I422", "property": "plasma frequency and Fermi velocity", "method": {"name": "r²SCAN", "program": "The DFT code and BoltzTraP2 26.3.1", "known_error": "In our tests on 28 metals, its plasma frequencies missed the measured ones by 13% in the median and were mostly too high, most of all in the magnets Fe and FeSn, at 1.7 and 2.6 times the measured."}, "notes": ["BoltzTraP2 interpolated the bands from 196 irreducible k-points. The sums over the Fermi surface are at 300 K, without spin–orbit coupling. The plasma frequency is Drude's, unscreened. All electrons are taken to have one mean free path λ, which isn't calculated. Correlations that make electrons heavier are left out."], "values": {"plasma_frequency_eV": 6.31, "rms_fermi_velocity_1e5_m_per_s": 8.89, "resistivity_times_mean_free_path_1e-16_ohm_m2": 11.8, "lowest_plasma_frequency_eV": 5.96, "highest_plasma_frequency_eV": 6.47, "resistivity_times_mean_free_path_along_best_axis_1e-16_ohm_m2": 11.3, "resistivity_times_mean_free_path_along_worst_axis_1e-16_ohm_m2": 12.9}, "structure": {"cell": {"a": 6.538, "c": 5.304}, "sites": [["Mg", "8j", 0.1668, 0.6668, 0.25], ["Pd", "2a", 0, 0, 0], ["Zn", "2b", 0, 0, 0.5]], "relaxed_in": "r²SCAN", "starting_structure": "a calculated one from the Alexandria database"}, "ground_state": {"method": "r²SCAN", "program": "dft", "energy_above_hull_meV_per_atom": 0, "magnetic_order": "none"}, "notes_on_the_results": {"notes": ["The plasma frequency is 6.47 eV in the ab plane and 5.96 along c, with a root mean square of 6.31. On their own k-mesh, these sums have 0.36 states per eV and atom at the Fermi level.", "The resistivity times λ is 11.3 × 10⁻¹⁶ Ω m² in the ab plane and 12.9 along c, with a harmonic mean of 11.8."]}, "run_times": {"this_property": ["r²SCAN single point with band energies, 2 runs (6 atoms, 360 k-points): 15 s (bands at 75 k-points) and 25 s (bands at 196 k-points) on 4 vCPUs (AMD EPYC).", "r²SCAN single point with band energies (6 atoms, 360 k-points, bands at 320 k-points): 13 s on 16 vCPUs (AMD EPYC).", "BoltzTraP2, band interpolation and Boltzmann transport, 2 runs (6 atoms, 5 bands): 12 s (196 irreducible k-points) and 13 s (75 irreducible k-points) on 4 vCPUs (Intel Xeon).", "Together these used 7.8 vCPU-minutes."]}}